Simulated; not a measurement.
{"step": "SiHI* → SiI* + H*", "face": "TaSi₂(10-12)", "about": "Part of a network of reactions for the thermal atomic layer deposition of TaSi2 on itself. The slab was cut from the crystal at rev-vdW-DF2's lattice (a = 4.800, c = 6.586 Å), and is 7.6 Å thick, with its lowest 52% of atoms held and Si outermost. In rev-vdW-DF2 it had the lowest surface energy of 24 endings of 6 low-index faces that aren't polar, each in its smallest cell, at chemical potentials midway between those of the film's equilibria with its two neighbouring solids. In rev-vdW-DF2's tests of this slab with Cl, CO and an adatom, a finer k-mesh than the energies' moved an energy of adsorption by up to 0.009 eV (0.6%), a wider cell (where the site was the same) by 0.01 eV (0.7%), and more held layers by 0.06 eV (3.8%), where the percentages are of those energies' mean size.", "method": "Plane-wave PAW DFT in our DFT code. rev-vdW-DF2 made the structures and vibrations, from starts that learned potentials proposed, and r²SCAN+rVV10, optB88-vdW and RPBE are single points on those structures. optB88-vdW is close kin to rev-vdW-DF2, so their agreement shows little, and RPBE has no dispersion, so it binds large fragments too weakly. A star marks what is adsorbed. Each fragment is alone in its cell on a clean face, where a film that grows is crowded and rough. Energies are electronic, with no zero-point energy unless they say so. The slab is Ta27Si60, with its lowest 45 atoms held, in a cell of 1.53 nm² by 25 Å, with a dipole correction. Its k-mesh is 2×2 shifted for structures and 3×3 shifted for energies, which are extrapolated from a Gaussian smearing of 0.2 eV. Each energy had a search for lower electronic states. rev-vdW-DF2's also tested for a magnet, and the other methods have spin only where it found one. Wavenumbers are with the slab held still, so by the reduced mass the stretch of a bond to one of its atoms is too low, by up to about half where that atom is much the lighter. Reactants and products are each at their lowest found, and apart, from runs that aren't among those timed here. Atoms count as bonded within 1.22 times the sum of their covalent radii plus 0.1 Å, and hollows of different stacking aren't told apart.", "search": "The learned potential PET-MAD began 18 scans and 40 guesses with the bonds half made, and refined the lowest, which it also tried at 24 other places. Another learned potential climbed from 32 copies of the lowest tops. DFT tried 2 of the lowest paths, and a lower one may exist. Moves between sites and conformers are taken to be faster than the step. One calculator jumped between all these structures, which is the likely cause of any warning on its trajectory's energy.", "known_errors": ["Against 15 barriers of small molecules on Ru, Rh, Ir and NiAl, derived from measurements (three are those of functionals that match molecular beams, one of them RPBE), the mean absolute error was 0.41 eV (46% of the mean size) in rev-vdW-DF2, 0.50 (55%) in r²SCAN+rVV10, 0.35 (39%) in optB88-vdW and 0.16 (18%) in RPBE. On average rev-vdW-DF2 put the 7 from the gas 0.56 eV (77%) too low, the 5 splittings on the surface 0.29 eV (31%) too low and the 3 recombinations 0.28 eV (22%) too high. In rev-vdW-DF2, 29 differences between them of over 0.2 eV (0.87 on average) were 58% off, and 86% had the right sign. So rev-vdW-DF2 missed our pass mark (0.2 eV and 25%, with differences under 50% off and 85% right in sign). RPBE met it. Trends between faces are barely tested. No measured case had a halogen, a precursor or a large ligand, or was on Mo or a silicide.", "A random 162 steps were searched again on PET-MAD alone, about three times as hard and from another seed. In rev-vdW-DF2 its top was over 0.1 eV lower (about 14% of a typical barrier) in 24, and that much higher in 11. Only 10 of the lower ones were converged saddles that lead to the products, and those were at most 0.5 eV lower.", "As a test of the program alone, VASP made r²SCAN+rVV10 single points on the same structures for 1099 steps of smaller fragments without spin. Its barriers differed from our DFT code's by a mean 0.004 eV (0.6% of their mean size), and by at most 0.03."], "outcome": "The top is a saddle that was converged on DFT's forces, with a negative curvature along its mode. DFT relaxations from its two sides gave the structures before and after it. Those could stop at 0.05 eV/Å, so either may be a shelf and no true minimum.", "top_above_the_reactants_eV": {"rev-vdW-DF2": 0.02, "r²SCAN+rVV10": 0.02, "optB88-vdW": 0.03, "RPBE": 0.02, "range": "0.01 eV, of values near zero (0.01 eV without RPBE)"}, "reaction_energy_eV": {"rev-vdW-DF2": -0.29, "r²SCAN+rVV10": -0.36, "optB88-vdW": -0.29, "RPBE": -0.27, "range": "0.09 eV, 30% of their mean size (0.07 eV without RPBE)", "signs": "agree"}, "rates": {"about": "By transition-state theory, at kT/h over the highest in free energy of the top and the two sides, with no tunnelling, diffusion or count of equivalent paths. Where two fragments meet, a constant is per site, and is to be multiplied by both coverages. The adsorbate's atoms vibrate harmonically on a rigid slab, with imaginary modes and those under 50 cm⁻¹ raised to that, which understates the entropy of what is loosely bound.", "°C": [200, 300, 400], "forward": {"rev-vdW-DF2_zero_point_change_to_the_top_eV": -0.04, "rev-vdW-DF2_prefactor_over_the_top_at_300_°C_per_s": "8.9e+12", "log10_rate_constant_per_s": {"rev-vdW-DF2": [13.0, 13.1, 13.1], "r²SCAN+rVV10": [13.0, 13.1, 13.1], "optB88-vdW": [13.0, 13.0, 13.1], "RPBE": [13.0, 13.1, 13.1], "range": [0.0, 0.1, 0.0], "range_without_RPBE": [0.0, 0.1, 0.0]}}, "backward": {"rev-vdW-DF2_zero_point_change_to_the_top_eV": -0.05, "rev-vdW-DF2_prefactor_over_the_top_at_300_°C_per_s": "9.9e+12", "log10_rate_constant_per_s": {"rev-vdW-DF2": [10.0, 10.6, 11.0], "r²SCAN+rVV10": [9.2, 10.0, 10.5], "optB88-vdW": [10.0, 10.6, 11.0], "RPBE": [10.2, 10.7, 11.2], "range": [1.0, 0.7, 0.7], "range_without_RPBE": [0.8, 0.6, 0.5]}}}, "in_rev-vdW-DF2": {"apart": {"SiHI*": "Si to 2 Si and 2 Ta; H to 1 Ta", "H*": "H to 1 Si and 1 Ta", "SiI*": "Si to 2 Si and 2 Ta"}, "along_the_path": {"before": {"eV_against_the_top_on_the_structures_mesh": -0.01, "parting_Si1–H2_Å": 1.78, "bonded": "Si to 2 Si and 2 Ta; H to 1 Ta"}, "top": {"eV_against_the_top_on_the_structures_mesh": 0.0, "parting_Si1–H2_Å": 1.98, "bonded": "Si to 2 Si and 2 Ta; H to 1 Ta"}, "after": {"eV_against_the_top_on_the_structures_mesh": -0.17, "parting_Si1–H2_Å": 2.7, "bonded": "Si to 2 Si and 2 Ta; H to 1 Si and 1 Ta"}}, "at_the_top": {"bonds_to_the_slab_Å": {"Si1–Si(s)": [2.47, 2.52], "Si1–Ta(s)": [2.58, 2.65], "H2–Ta(s)": [1.88]}, "own_bonds_Å": {"Si1–I3": 2.47}, "bader_charge_e": -0.51, "bader_charges_e": {"Si1": 0.35, "H2": -0.41, "I3": -0.45}, "work_function_eV": {"clean": 4.94, "with_it": 4.97}, "d_band_centre_of_the_bonded_atoms_when_clean_eV": 0.59, "largest_move_of_a_slab_atom_Å": 0.12, "wavenumbers_cm-1": "362i 27 34 103 175 258 412 665 1483", "structure_Å": "Si1 0.00 0.00 0.42; H2 0.65 -1.86 0.57; I3 -0.55 0.04 2.83; Ta(s) -1.72 -0.40 -1.56; Ta(s) 1.28 -1.58 -1.17; Si(s) -0.86 2.12 -0.64; Si(s) 2.13 0.96 -0.38"}}, "run_times": ["a search for a fragment's poses with the learned potential PET-MAD (90 atoms): 213 s on 16 vCPUs (AMD EPYC).", "a search for a step's saddles with the learned potential PET-MAD (90 atoms): 592 s on 16 vCPUs (AMD EPYC).", "rev-vdW-DF2 search for a saddle and its ends in our DFT code, with the learned potential PET-MAD choosing the steps (90 atoms): 692 s on 16 vCPUs (Intel Xeon).", "rev-vdW-DF2 relaxation of a slab in our DFT code (87 atoms): 36 s on 16 vCPUs (AMD EPYC).", "rev-vdW-DF2 single point on a slab in our DFT code, with a search for lower electronic states, 3 runs (87 to 90 atoms): 24 to 336 s each on 16 vCPUs (AMD EPYC).", "r²SCAN+rVV10 single point on a slab in our DFT code, with a search for lower electronic states, 2 runs (87 to 90 atoms): 135 to 233 s each on 16 vCPUs (AMD EPYC).", "optB88-vdW single point on a slab in our DFT code, with a search for lower electronic states, 2 runs (87 to 90 atoms): 43 to 104 s each on 16 vCPUs (AMD EPYC).", "RPBE single point on a slab in our DFT code, with a search for lower electronic states, 2 runs (87 to 90 atoms): 48 to 100 s each on 16 vCPUs (AMD EPYC).", "searches for saddles and their ends with a learned potential, and not DFT (90 atoms): 20 s on one shared H100.", "rev-vdW-DF2 force constants of an adsorbate by finite differences in our DFT code (90 atoms): 453 s on 16 vCPUs (AMD EPYC)."]}